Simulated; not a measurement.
{"series": "dissociative adsorption, as the site changes (reaction: PH₃(g) → PH₂* + H*; crystal: InAs; face: (001)-β2(2×4); cover of the other sites: none)", "what_changes": "the site", "about": "These values are gathered from the members' own records, and the series may have further members that aren't given here. A pair of members is compared in the methods that have both. The methods disagree on it if two put it in opposite orders, each by more than any stated margin, and it's otherwise too close to tell if one is within that margin. Signs are counted likewise. A percentage is null where the mean size is within the margin. Agreement between methods doesn't show that they're right.", "quantities": [{"quantity": "the barrier from the lowest earlier minimum on the surface to the saddle, in eV", "methods_and_checks": ["Plane-wave PAW DFT on slabs in the DFT code, with no zero-point terms. A learned potential proposed the structures, r²SCAN+rVV10 converged them, and any other method is a single point on those. This sort of step missed our check against measurements. Against 3 measured activation energies of hydrides' and HCl's sticking on Si(001) and Ge(001), with zero-point terms added and the lowest of our mechanisms for each, r²SCAN+rVV10 was off by 0.33 eV on average (98% of their mean size), and too low in each. On the same structures the error was 0.26 eV (77%) in HSE06-D3(BJ), 0.21 eV (62%) in rev-vdW-DF2, 0.19 eV (57%) in RPBE. An apparent activation energy of sticking is only a rough measure of the saddle's energy from the gas. RPBE has no dispersion term, so can put a state that dispersion binds, as it does a large adsorbed molecule, far too high. The methods' agreement is therefore also counted without it."], "members": [{"member": "at a threefold atom at the trench's edge and the dimer atom that it bears (bare In and bare As)", "r²SCAN+rVV10": 1.17, "HSE06-D3(BJ)": 1.24, "rev-vdW-DF2": 1.16, "RPBE": 1.08}, {"member": "at the two atoms of one dimer (bare As and bare As)", "note": "Its own record lists a doubt. ", "r²SCAN+rVV10": 1.47, "HSE06-D3(BJ)": 1.55, "rev-vdW-DF2": 1.39, "RPBE": 1.38}], "agreement": {"margin": 0.03, "all methods but RPBE": {"on_each_member's_sign": {"agree": 2, "disagree": 0}, "on_each_pair's_order": {"agree": 1, "disagree": 0}}, "all methods": {"on_each_member's_sign": {"agree": 2, "disagree": 0}, "on_each_pair's_order": {"agree": 1, "disagree": 0}}, "HSE06-D3(BJ) against r²SCAN+rVV10": {"on_each_member's_sign": {"agree": 2, "disagree": 0}, "on_each_pair's_order": {"agree": 1, "disagree": 0}, "mean_difference": 0.075, "mean_absolute_difference_as_percent_of_the_mean_size": 5.7, "mean_absolute_difference_in_changes_between_members_as_percent_of_their_mean_size": 3.3}, "rev-vdW-DF2 against r²SCAN+rVV10": {"on_each_member's_sign": {"agree": 2, "disagree": 0}, "on_each_pair's_order": {"agree": 1, "disagree": 0}, "mean_difference": -0.045, "mean_absolute_difference_as_percent_of_the_mean_size": 3.4, "mean_absolute_difference_in_changes_between_members_as_percent_of_their_mean_size": 23.3}, "RPBE against r²SCAN+rVV10": {"on_each_member's_sign": {"agree": 2, "disagree": 0}, "on_each_pair's_order": {"agree": 1, "disagree": 0}, "mean_difference": -0.09, "mean_absolute_difference_as_percent_of_the_mean_size": 6.8, "mean_absolute_difference_in_changes_between_members_as_percent_of_their_mean_size": 0.0}}}, {"quantity": "the largest rise on the whole way from the reactants to the products, any desorption included, in eV", "methods_and_checks": ["Plane-wave PAW DFT on slabs in the DFT code, with no zero-point terms. A learned potential proposed the structures, r²SCAN+rVV10 converged them, and any other method is a single point on those. This sort of step missed our check against measurements. Against 3 measured activation energies of hydrides' and HCl's sticking on Si(001) and Ge(001), with zero-point terms added and the lowest of our mechanisms for each, r²SCAN+rVV10 was off by 0.33 eV on average (98% of their mean size), and too low in each. On the same structures the error was 0.26 eV (77%) in HSE06-D3(BJ), 0.21 eV (62%) in rev-vdW-DF2, 0.19 eV (57%) in RPBE. An apparent activation energy of sticking is only a rough measure of the saddle's energy from the gas. RPBE has no dispersion term, so can put a state that dispersion binds, as it does a large adsorbed molecule, far too high. The methods' agreement is therefore also counted without it."], "members": [{"member": "at a threefold atom at the trench's edge and the dimer atom that it bears (bare In and bare As)", "r²SCAN+rVV10": 1.17, "HSE06-D3(BJ)": 1.24, "rev-vdW-DF2": 1.16, "RPBE": 1.08}, {"member": "at the two atoms of one dimer (bare As and bare As)", "note": "Its own record lists a doubt. ", "r²SCAN+rVV10": 1.47, "HSE06-D3(BJ)": 1.55, "rev-vdW-DF2": 1.39, "RPBE": 1.38}], "agreement": {"margin": 0.03, "all methods but RPBE": {"on_each_member's_sign": {"agree": 2, "disagree": 0}, "on_each_pair's_order": {"agree": 1, "disagree": 0}}, "all methods": {"on_each_member's_sign": {"agree": 2, "disagree": 0}, "on_each_pair's_order": {"agree": 1, "disagree": 0}}, "HSE06-D3(BJ) against r²SCAN+rVV10": {"on_each_member's_sign": {"agree": 2, "disagree": 0}, "on_each_pair's_order": {"agree": 1, "disagree": 0}, "mean_difference": 0.075, "mean_absolute_difference_as_percent_of_the_mean_size": 5.7, "mean_absolute_difference_in_changes_between_members_as_percent_of_their_mean_size": 3.3}, "rev-vdW-DF2 against r²SCAN+rVV10": {"on_each_member's_sign": {"agree": 2, "disagree": 0}, "on_each_pair's_order": {"agree": 1, "disagree": 0}, "mean_difference": -0.045, "mean_absolute_difference_as_percent_of_the_mean_size": 3.4, "mean_absolute_difference_in_changes_between_members_as_percent_of_their_mean_size": 23.3}, "RPBE against r²SCAN+rVV10": {"on_each_member's_sign": {"agree": 2, "disagree": 0}, "on_each_pair's_order": {"agree": 1, "disagree": 0}, "mean_difference": -0.09, "mean_absolute_difference_as_percent_of_the_mean_size": 6.8, "mean_absolute_difference_in_changes_between_members_as_percent_of_their_mean_size": 0.0}}}, {"quantity": "the saddle's energy from the gas, in eV", "methods_and_checks": ["Plane-wave PAW DFT on slabs in the DFT code, with no zero-point terms. A learned potential proposed the structures, r²SCAN+rVV10 converged them, and any other method is a single point on those. This sort of step missed our check against measurements. Against 3 measured activation energies of hydrides' and HCl's sticking on Si(001) and Ge(001), with zero-point terms added and the lowest of our mechanisms for each, r²SCAN+rVV10 was off by 0.33 eV on average (98% of their mean size), and too low in each. On the same structures the error was 0.26 eV (77%) in HSE06-D3(BJ), 0.21 eV (62%) in rev-vdW-DF2, 0.19 eV (57%) in RPBE. An apparent activation energy of sticking is only a rough measure of the saddle's energy from the gas. RPBE has no dispersion term, so can put a state that dispersion binds, as it does a large adsorbed molecule, far too high. The methods' agreement is therefore also counted without it."], "members": [{"member": "at a threefold atom at the trench's edge and the dimer atom that it bears (bare In and bare As)", "r²SCAN+rVV10": 0.5, "HSE06-D3(BJ)": 0.45, "rev-vdW-DF2": 0.63, "RPBE": 0.99}, {"member": "at the two atoms of one dimer (bare As and bare As)", "note": "Its own record lists a doubt. ", "r²SCAN+rVV10": 0.81, "HSE06-D3(BJ)": 0.78, "rev-vdW-DF2": 0.89, "RPBE": 1.28}], "agreement": {"margin": 0.03, "all methods but RPBE": {"on_each_member's_sign": {"agree": 2, "disagree": 0}, "on_each_pair's_order": {"agree": 1, "disagree": 0}}, "all methods": {"on_each_member's_sign": {"agree": 2, "disagree": 0}, "on_each_pair's_order": {"agree": 1, "disagree": 0}}, "HSE06-D3(BJ) against r²SCAN+rVV10": {"on_each_member's_sign": {"agree": 2, "disagree": 0}, "on_each_pair's_order": {"agree": 1, "disagree": 0}, "mean_difference": -0.04, "mean_absolute_difference_as_percent_of_the_mean_size": 6.1, "mean_absolute_difference_in_changes_between_members_as_percent_of_their_mean_size": 6.5}, "rev-vdW-DF2 against r²SCAN+rVV10": {"on_each_member's_sign": {"agree": 2, "disagree": 0}, "on_each_pair's_order": {"agree": 1, "disagree": 0}, "mean_difference": 0.105, "mean_absolute_difference_as_percent_of_the_mean_size": 16.0, "mean_absolute_difference_in_changes_between_members_as_percent_of_their_mean_size": 16.1}, "RPBE against r²SCAN+rVV10": {"on_each_member's_sign": {"agree": 2, "disagree": 0}, "on_each_pair's_order": {"agree": 1, "disagree": 0}, "mean_difference": 0.48, "mean_absolute_difference_as_percent_of_the_mean_size": 73.3, "mean_absolute_difference_in_changes_between_members_as_percent_of_their_mean_size": 6.5}}}, {"quantity": "the adsorption energy, in eV", "methods_and_checks": ["Plane-wave PAW DFT on slabs in the DFT code, with no zero-point terms. A learned potential proposed the structures, r²SCAN+rVV10 converged them, and any other method is a single point on those. This sort of step missed our check against measurements. Against 3 measured activation energies of hydrides' and HCl's sticking on Si(001) and Ge(001), with zero-point terms added and the lowest of our mechanisms for each, r²SCAN+rVV10 was off by 0.33 eV on average (98% of their mean size), and too low in each. On the same structures the error was 0.26 eV (77%) in HSE06-D3(BJ), 0.21 eV (62%) in rev-vdW-DF2, 0.19 eV (57%) in RPBE. An apparent activation energy of sticking is only a rough measure of the saddle's energy from the gas. RPBE has no dispersion term, so can put a state that dispersion binds, as it does a large adsorbed molecule, far too high. The methods' agreement is therefore also counted without it."], "members": [{"member": "at a threefold atom at the trench's edge and the dimer atom that it bears (bare In and bare As)", "r²SCAN+rVV10": -0.67, "HSE06-D3(BJ)": -0.8, "rev-vdW-DF2": -0.53, "RPBE": -0.09}, {"member": "at the two atoms of one dimer (bare As and bare As)", "note": "Its own record lists a doubt. ", "r²SCAN+rVV10": -0.65, "HSE06-D3(BJ)": -0.77, "rev-vdW-DF2": -0.5, "RPBE": -0.09}], "agreement": {"margin": 0.03, "all methods but RPBE": {"on_each_member's_sign": {"agree": 2, "disagree": 0}, "on_each_pair's_order": {"agree": 0, "disagree": 0, "too_close_to_tell": 1}}, "all methods": {"on_each_member's_sign": {"agree": 2, "disagree": 0}, "on_each_pair's_order": {"agree": 0, "disagree": 0, "too_close_to_tell": 1}}, "HSE06-D3(BJ) against r²SCAN+rVV10": {"on_each_member's_sign": {"agree": 2, "disagree": 0}, "on_each_pair's_order": {"agree": 0, "disagree": 0, "too_close_to_tell": 1}, "mean_difference": -0.125, "mean_absolute_difference_as_percent_of_the_mean_size": 18.9, "mean_absolute_difference_in_changes_between_members_as_percent_of_their_mean_size": null}, "rev-vdW-DF2 against r²SCAN+rVV10": {"on_each_member's_sign": {"agree": 2, "disagree": 0}, "on_each_pair's_order": {"agree": 0, "disagree": 0, "too_close_to_tell": 1}, "mean_difference": 0.145, "mean_absolute_difference_as_percent_of_the_mean_size": 22.0, "mean_absolute_difference_in_changes_between_members_as_percent_of_their_mean_size": null}, "RPBE against r²SCAN+rVV10": {"on_each_member's_sign": {"agree": 2, "disagree": 0}, "on_each_pair's_order": {"agree": 0, "disagree": 0, "too_close_to_tell": 1}, "mean_difference": 0.57, "mean_absolute_difference_as_percent_of_the_mean_size": 86.4, "mean_absolute_difference_in_changes_between_members_as_percent_of_their_mean_size": null}}}, {"quantity": "the reaction energy, in eV", "methods_and_checks": ["Plane-wave PAW DFT on slabs in the DFT code, with no zero-point terms. A learned potential proposed the structures, r²SCAN+rVV10 converged them, and any other method is a single point on those. This sort of step missed our check against measurements. Against 3 measured activation energies of hydrides' and HCl's sticking on Si(001) and Ge(001), with zero-point terms added and the lowest of our mechanisms for each, r²SCAN+rVV10 was off by 0.33 eV on average (98% of their mean size), and too low in each. On the same structures the error was 0.26 eV (77%) in HSE06-D3(BJ), 0.21 eV (62%) in rev-vdW-DF2, 0.19 eV (57%) in RPBE. An apparent activation energy of sticking is only a rough measure of the saddle's energy from the gas. RPBE has no dispersion term, so can put a state that dispersion binds, as it does a large adsorbed molecule, far too high. The methods' agreement is therefore also counted without it."], "members": [{"member": "at a threefold atom at the trench's edge and the dimer atom that it bears (bare In and bare As)", "r²SCAN+rVV10": -0.6, "HSE06-D3(BJ)": -0.76, "rev-vdW-DF2": -0.41, "RPBE": -0.05}, {"member": "at the two atoms of one dimer (bare As and bare As)", "note": "Its own record lists a doubt. ", "r²SCAN+rVV10": -0.55, "HSE06-D3(BJ)": -0.73, "rev-vdW-DF2": -0.38, "RPBE": 0.1}], "agreement": {"margin": 0.03, "all methods but RPBE": {"on_each_member's_sign": {"agree": 2, "disagree": 0}, "on_each_pair's_order": {"agree": 0, "disagree": 0, "too_close_to_tell": 1}}, "all methods": {"on_each_member's_sign": {"agree": 1, "disagree": 1}, "on_each_pair's_order": {"agree": 0, "disagree": 0, "too_close_to_tell": 1}}, "HSE06-D3(BJ) against r²SCAN+rVV10": {"on_each_member's_sign": {"agree": 2, "disagree": 0}, "on_each_pair's_order": {"agree": 0, "disagree": 0, "too_close_to_tell": 1}, "mean_difference": -0.17, "mean_absolute_difference_as_percent_of_the_mean_size": 29.6, "mean_absolute_difference_in_changes_between_members_as_percent_of_their_mean_size": 40.0}, "rev-vdW-DF2 against r²SCAN+rVV10": {"on_each_member's_sign": {"agree": 2, "disagree": 0}, "on_each_pair's_order": {"agree": 0, "disagree": 0, "too_close_to_tell": 1}, "mean_difference": 0.18, "mean_absolute_difference_as_percent_of_the_mean_size": 31.3, "mean_absolute_difference_in_changes_between_members_as_percent_of_their_mean_size": 40.0}, "RPBE against r²SCAN+rVV10": {"on_each_member's_sign": {"agree": 1, "disagree": 1}, "on_each_pair's_order": {"agree": 1, "disagree": 0}, "mean_difference": 0.6, "mean_absolute_difference_as_percent_of_the_mean_size": 104.3, "mean_absolute_difference_in_changes_between_members_as_percent_of_their_mean_size": 200.0}}}]}